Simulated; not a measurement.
{"formula": "UCoB4", "space_group": "Pbam", "property": "relaxed structure and formation energy", "method": {"name": "r²SCAN", "program": "dft", "known_error": "On compounds of Pa to Cm in our tests, with or without rVV10, it missed over 50 measured formation enthalpies by 0.07 to 0.08 eV per atom and 147 volumes by 2.2% on average."}, "notes": ["A learned potential took the relaxation's first steps, and DFT finished it. No distortion of lower symmetry was looked for, except any that an order of spins or orbitals brings, so the crystal may be unstable against one.", "The values with spin–orbit coupling rest on a further run, with no atom moved and the spins started along c. All the others leave it out. With Pa to Cm we haven't tested the coupling's effect on the formation energy, which can differ much between functionals.", "The hull is built from a list of measured and predicted phases of these elements, in the same method. Most of those were relaxed by a learned potential and then loosely by DFT, which in a few left the potential's cell as it was.", "In our tests the cohesive energies of 22 transition metals missed by 0.4 eV per atom on average, and a compound carries its elements' errors in proportion.", "In our tests the cohesive energies of Th to Cm missed by up to 1 eV per atom.", "The states at the Fermi level are averaged over about 0.1 eV.", "A label such as B1 counts that element's sites, in the structure's order.", "r²SCAN puts the magnetic metals Cr, Fe and Co too low in energy beside many of their compounds, so one that has been made can seem unstable, most of all where that element is among its competing phases. In our tests, the formation energies of CoSb, Co₂P, Zr₂Co, HfCo₂, FeGe, FeSi and Cr₃Si lay about 0.1 to 0.2 eV per atom above measured ones, but those of Pt's alloys with Cr or Fe (CrPt₃, FePt, FePt₃ and Fe₃Pt) lay about as far below.", "A partly filled 5f shell has several states in r²SCAN, and a calculation can end in one that is up to 0.1 eV per atom above the lowest, with another gap and another ranking of the magnetic orders. In our tests, r²SCAN's volumes for metals with moments on uranium ran from 4% too small to 7% too large.", "The moments on uranium are the spins alone, without the orbital moment, which opposes the spin and is usually as large or larger. The real moments on uranium, and their order, may be quite different, and in many such metals they vanish.", "Uranium has no stable isotope, so this crystal is radioactive.", "DFT can miss strong correlation in the 5f bands of uranium, so the real states at the Fermi level may be quite different.", "r²SCAN can give a metal moments that are too large, or that the real one lacks, and can choose the wrong order."], "values": {"formation_energy_eV_per_atom": -0.514, "energy_above_hull_meV_per_atom": 0, "cohesive_energy_eV_per_atom": 6.34, "band_gap_eV": 0.0, "states_at_fermi_level_per_eV_per_atom": 0.36, "unenhanced_sommerfeld_coefficient_mJ_per_K2_per_mol_of_atoms": 0.85, "density_g_per_cm3": 9.76, "volume_Å3_per_atom": 9.64, "magnetic_order": "antiferromagnetic", "kind_of_order_is_decided_in_this_method": true, "net_moment_μB_per_formula_unit": 0.0, "formation_energy_with_spin_orbit_eV_per_atom": -0.533, "band_gap_with_spin_orbit_eV": 0.0, "states_at_fermi_level_with_spin_orbit_per_eV_per_atom": 0.44, "dimensions_of_bonding": 3, "is_polar": false, "nearest_neighbours_Å": {"B–B": 1.69, "Co–B": 2.23, "U–B": 2.59}, "neighbours": {"U": "14 B at 2.59 to 2.71 Å, 4 Co at 2.98 to 3.07 Å and 5 U (2 at 3.43, 2 at 3.73 and 1 at 3.75 Å)", "Co": "10 B at 2.23 to 2.30 Å, 1 Co at 2.56 Å and 4 U at 2.98 to 3.07 Å", "B1": "3 B (1 at 1.74, 1 at 1.80 and 1 at 1.83 Å), 2 Co at 2.27 Å and 4 U (2 at 2.66 and 2 at 2.71 Å)", "B2": "3 B (1 at 1.69 and 2 at 1.74 Å), 4 Co at 2.30 Å and 2 U at 2.59 Å", "B3": "3 B (1 at 1.74, 1 at 1.77 and 1 at 1.80 Å), 2 Co at 2.28 Å and 4 U (2 at 2.67 and 2 at 2.71 Å)", "B4": "3 B (2 at 1.80 and 1 at 1.83 Å), 2 Co at 2.23 Å and 4 U (2 at 2.69 and 2 at 2.70 Å)"}, "lowest_mixture_of_other_formulas": [{"formula": "UB4", "space_group": "P4/mbm", "share_of_atoms": 0.5, "formation_energy_eV_per_atom": -0.564, "structure_is_from": "the Materials Project"}, {"formula": "UCo2B6", "space_group": "Immm", "share_of_atoms": 0.3, "formation_energy_eV_per_atom": -0.449, "structure_is_by_analogy": true}, {"formula": "UCo3B2", "space_group": "P6/mmm", "share_of_atoms": 0.2, "formation_energy_eV_per_atom": -0.355, "structure_is_from": "the Materials Project"}], "energy_above_that_mixture_meV_per_atom": -27}, "structure": {"cell": {"a": 5.909, "b": 11.428, "c": 3.428}, "sites": [["U", "4g", 0.1283, 0.1501, 0], ["Co", "4g", 0.1323, 0.4112, 0], ["B", "4h", 0.0251, 0.6909, 0.5], ["B", "4h", 0.113, 0.5456, 0.5], ["B", "4h", 0.1351, 0.9661, 0.5], ["B", "4h", 0.2153, 0.8139, 0.5]], "relaxed_in": "r²SCAN", "before_relaxation": {"source": "a calculated one from the Materials Project", "space_group": "Pbam", "cell": {"a": 5.884, "b": 11.413, "c": 3.362}, "sites": [["U", "4g", 0.1265, 0.1508, 0], ["Co", "4g", 0.1311, 0.4135, 0], ["B", "4h", 0.0259, 0.6923, 0.5], ["B", "4h", 0.1144, 0.5461, 0.5], ["B", "4h", 0.1342, 0.9656, 0.5], ["B", "4h", 0.2166, 0.8126, 0.5]]}}, "notes_on_the_results": {"notes": ["The formation energy is relative to α-U, ferromagnetic fcc Co (lower in r²SCAN than its usual form) and α-rhombohedral B.", "Another structure of this formula, one built by analogy with a form of UNiB₄, in space group I4/mmm, lies 4 meV per atom above the crystal, which counts as a tie, and its volume is about 2% larger.", "The relaxed crystal is itself among the listed phases, one from the Materials Project, and the Materials Project or the COD lists a sample in its space group."]}, "run_times": {"relaxation_and_ground_state": ["The learned potential PET-OMat, first guess at the structure, which DFT may not use (24 atoms): 8 s on 4 vCPUs (AMD EPYC).", "r²SCAN single point (24 atoms, 48 k-points, spin-polarised): 52 s on 4 vCPUs (AMD EPYC).", "r²SCAN single point, 56 runs: from 23 s (24 atoms, 216 k-points, light settings) to 10 min (24 atoms, 216 k-points, spin-polarised, light settings) on 16 vCPUs, summing to 2.4 h.", "r²SCAN relaxation, 3 runs (24 atoms, 180 k-points, spin-polarised): from 6.5 min (9 steps) to 10 min (7 steps) on 16 vCPUs (AMD EPYC), summing to 25 min.", "r²SCAN relaxation (24 atoms, 180 k-points, spin-polarised, 7 steps): 20 min on 32 vCPUs (AMD EPYC).", "r²SCAN relaxation, with its SCF unconverged (24 atoms, 180 k-points, spin-polarised): 4.0 min on 16 vCPUs (Intel Xeon).", "r²SCAN single point with band energies (24 atoms, 360 k-points, bands at 176 k-points, spin-polarised): 5.6 min on 16 vCPUs (AMD EPYC).", "r²SCAN single point with density of states (24 atoms, 135 k-points, 1,080-point k-mesh for the density of states, spin-polarised): 3.1 min on 16 vCPUs (AMD EPYC).", "r²SCAN+SOC single point with density of states (24 atoms, 135 k-points, 1,080-point k-mesh for the density of states): 21 min on 16 vCPUs (AMD EPYC).", "Together these used 64 vCPU-hours."]}}